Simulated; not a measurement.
{"material": "amorphous Dy₁O₀.₉₁N₀.₃₉ on 4H-SiC", "family": "amorphous insulators on GaN and silicon carbide", "design": {"channel": "4H-SiC", "host": "Dy", "guest": null, "share": 0.4, "nitrogen": 0.3}, "what": "one cell of amorphous Dy₁O₀.₉₁N₀.₃₉", "formula": "Dy43N17O39", "method": "Quenched from the melt with the learned potential PET-MAD, which also gave the vibrations, and relaxed with its cell in r²SCAN (our DFT code). The gap with vibrations is from one snapshot, so its difference from the gap at rest is noisy. A gap is at Γ. It passes over one filled level for every 20 anions, and up to as many empty ones that are spread over fewer than ten atoms. The optical permittivity is from r²SCAN in VASP.", "check_against_measurements": {"summary": "Barriers for holes were compared with 18 photoemission values from three groups, mostly of simple oxides on GaN. A change of insulator within one group's values was 0.63 eV off, against 1.03 eV for predicting no change, but among the metal oxides alone it was hardly better than predicting no change. Barriers for electrons failed the same check (1.6 eV off, no better than no change), and oxynitrides, the interface's own dipole and the other properties are unchecked.", "properties": {"barrier for holes": {"bar": "missed, with an error in a change of 0.63 eV, where 0.5 was allowed and predicting no change gives 1.03", "least_change_taken_as_resolved": "0.65 eV"}}, "failed": {"barrier for electrons": "an error in a change of 1.63 eV, against a bar of 0.50 and 1.60 for predicting no change"}}, "known_limit": "Against 12 measured cases on GaN and SiC, ten of this method's conduction edges were within about 0.8 eV, as often high as low. MgO's was about 3 eV too low, and that of an oxide of Al and Ti 1.5 eV too high. So a change in the barrier for electrons between insulators was no better than predicting none. Where our DFT code holds a lanthanide's 4f shell in the core, it uses pslibrary's PAW files with an added f projector. That projector was set by agreement with VASP, so a repeat in VASP isn't wholly independent.", "caveats": ["The learned potential treated Dy as Y. DFT has Dy with its 4f shell in the core, so the edges leave out any 4f levels.", "By our own rule, a cell is partly crystallised if its cations' strongest Bragg peak is over half a perfect crystal's. Glassy ones have 0.15 to 0.4 of it, and some lie between.", "The hybrid's gaps of these glasses can miss those of real films by about 2 eV either way. Silica's is 9.9 eV against a measured 8.9 (Afanas'ev and Stesmans, 2000), and MgO's barriers on GaN are 2.3 eV for holes and 0.1 for electrons, against a measured 1.2 and 2.8 (Supardan and colleagues, 2019)."], "quench_ps": 13.8, "partly_crystallised": false, "density_g_cm3": 7.944, "optical_permittivity_zz": 4.571, "gap_ev": {"r2scan": 2.202, "hse06": 2.944, "dielectric_dependent_pbe0": 3.435, "dielectric_dependent_pbe0_with_vibrations": 3.315}, "cations": {"Dy": {"anions_around": 5.465, "median_bond_angstrom": 2.282}}, "largest_force_left_ev_angstrom": 0.032, "structure_from_learned_potential": {"lattice_angstrom": [[11.831, 0.0, 0.0], [0.0, 11.831, 0.0], [0.0, 0.0, 11.831]], "sites_fractional": [["O", 0.7805, 0.2872, 0.0307], ["Dy", 0.394, 0.1613, 0.4945], ["Dy", 0.3435, 0.0084, 0.8402], ["O", 0.8253, 0.0901, 0.5697], ["N", 0.0575, 0.6059, 0.7672], ["Dy", 0.1964, 0.3207, 0.6646], ["O", 0.7073, 0.9942, 0.3761], ["Dy", 0.4058, 0.203, 0.1422], ["Dy", 0.2441, 0.7807, 0.1247], ["N", 0.2962, 0.6344, 0.0066], ["Dy", 0.0675, 0.8569, 0.3492], ["O", 0.1877, 0.4866, 0.5473], ["O", 0.558, 0.3477, 0.8622], ["O", 0.3981, 0.6686, 0.4899], ["N", 0.3153, 0.3519, 0.0453], ["Dy", 0.7011, 0.6729, 0.0296], ["O", 0.382, 0.3585, 0.5244], ["O", 0.9557, 0.8241, 0.6765], ["Dy", 0.8883, 0.677, 0.8036], ["O", 0.3473, 0.724, 0.2603], ["O", 0.9543, 0.0589, 0.9624], ["Dy", 0.7287, 0.831, 0.2874], ["O", 0.709, 0.9962, 0.1095], ["O", 0.7797, 0.3141, 0.7847], ["Dy", 0.9283, 0.1757, 0.1201], ["O", 0.4807, 0.0409, 0.2112], ["O", 0.7167, 0.8828, 0.6466], ["N", 0.2498, 0.1701, 0.788], ["Dy", 0.8963, 0.3923, 0.9129], ["Dy", 0.6897, 0.4129, 0.152], ["Dy", 0.0758, 0.1787, 0.875], ["Dy", 0.1411, 0.3664, 0.1387], ["N", 0.4431, 0.9704, 0.4954], ["O", 0.7137, 0.0595, 0.8078], ["O", 0.8149, 0.8364, 0.887], ["O", 0.3687, 0.4939, 0.3063], ["O", 0.6781, 0.7079, 0.4259], ["Dy", 0.7327, 0.5231, 0.4884], ["O", 0.1054, 0.7185, 0.2317], ["O", 0.5828, 0.506, 0.6151], ["N", 0.0294, 0.3048, 0.0089], ["Dy", 0.6442, 0.1363, 0.2705], ["Dy", 0.1428, 0.0502, 0.6154], ["O", 0.8163, 0.6069, 0.6491], ["Dy", 0.9456, 0.6153, 0.2536], ["Dy", 0.6585, 0.1994, 0.9147], ["Dy", 0.1727, 0.1116, 0.3277], ["O", 0.0282, 0.3312, 0.7556], ["Dy", 0.641, 0.0384, 0.537], ["Dy", 0.1331, 0.7565, 0.67], ["O", 0.136, 0.7411, 0.4845], ["Dy", 0.2286, 0.3626, 0.4002], ["O", 0.853, 0.4609, 0.2205], ["N", 0.2407, 0.9087, 0.6961], ["Dy", 0.3837, 0.2885, 0.8796], ["Dy", 0.8234, 0.7694, 0.5413], ["O", 0.5764, 0.5588, 0.1096], ["N", 0.8842, 0.3882, 0.5204], ["N", 0.5574, 0.2916, 0.1944], ["N", 0.7813, 0.5509, 0.9065], ["Dy", 0.6443, 0.8922, 0.8131], ["Dy", 0.3939, 0.5218, 0.6132], ["O", 0.3179, 0.6626, 0.7413], ["Dy", 0.5158, 0.6485, 0.3365], ["N", 0.4795, 0.1096, 0.953], ["Dy", 0.9373, 0.3503, 0.3392], ["O", 0.4685, 0.8792, 0.7664], ["Dy", 0.2256, 0.6229, 0.3691], ["Dy", 0.2108, 0.5451, 0.8573], ["Dy", 0.3896, 0.8312, 0.6067], ["Dy", 0.4088, 0.9119, 0.3194], ["Dy", 0.8729, 0.9801, 0.7437], ["Dy", 0.3968, 0.5079, 0.1152], ["N", 0.3326, 0.22, 0.3178], ["O", 0.0644, 0.0118, 0.4497], ["N", 0.0644, 0.2356, 0.2502], ["Dy", 0.4034, 0.7421, 0.8928], ["Dy", 0.8864, 0.2522, 0.6478], ["O", 0.2276, 0.9359, 0.2639], ["N", 0.1926, 0.204, 0.5172], ["Dy", 0.8697, 0.9161, 0.0598], ["N", 0.8282, 0.7443, 0.1497], ["N", 0.5755, 0.1928, 0.4464], ["O", 0.0018, 0.1036, 0.719], ["O", 0.955, 0.9955, 0.2129], ["Dy", 0.5325, 0.95, 0.0658], ["Dy", 0.8876, 0.0529, 0.3899], ["O", 0.9023, 0.6181, 0.4356], ["O", 0.3436, 0.8861, 0.9926], ["O", 0.6251, 0.4896, 0.3418], ["Dy", 0.6689, 0.4616, 0.7729], ["O", 0.8887, 0.859, 0.3974], ["O", 0.5743, 0.7904, 0.9581], ["Dy", 0.9987, 0.5287, 0.5717], ["Dy", 0.5029, 0.3549, 0.3684], ["O", 0.3173, 0.424, 0.7654], ["N", 0.0978, 0.4799, 0.305], ["O", 0.5521, 0.8121, 0.2366], ["O", 0.8226, 0.2014, 0.2826]]}, "structure_after_r2scan": {"lattice_angstrom": [[11.894, 0.311, 0.123], [0.311, 11.904, 0.258], [0.123, 0.258, 11.603]], "sites_fractional": [["O", 0.7479, 0.27, 0.0247], ["Dy", 0.3768, 0.1604, 0.4753], ["Dy", 0.3434, 0.0005, 0.8446], ["O", 0.8349, 0.1107, 0.5519], ["N", 0.053, 0.5888, 0.8087], ["Dy", 0.2111, 0.3198, 0.6565], ["O", 0.7072, 0.9989, 0.3962], ["Dy", 0.4056, 0.2044, 0.1407], ["Dy", 0.2495, 0.7746, 0.1336], ["N", 0.312, 0.6307, 0.0172], ["Dy", 0.0812, 0.8337, 0.395], ["O", 0.1866, 0.4988, 0.5329], ["O", 0.5531, 0.3274, 0.8645], ["O", 0.4212, 0.66, 0.492], ["N", 0.3046, 0.3584, 0.0329], ["Dy", 0.7076, 0.6617, 0.055], ["O", 0.3742, 0.3549, 0.5333], ["O", 0.9684, 0.8178, 0.6599], ["Dy", 0.8821, 0.6814, 0.8068], ["O", 0.367, 0.7322, 0.2675], ["O", 0.9661, 0.0556, 0.9736], ["Dy", 0.7461, 0.8509, 0.2809], ["O", 0.6836, 0.986, 0.9896], ["O", 0.8069, 0.3377, 0.7731], ["Dy", 0.8975, 0.1799, 0.1033], ["O", 0.4876, 0.043, 0.2157], ["O", 0.7282, 0.8871, 0.6393], ["N", 0.2494, 0.1645, 0.7813], ["Dy", 0.9381, 0.4234, 0.8769], ["Dy", 0.6954, 0.3922, 0.156], ["Dy", 0.0733, 0.1714, 0.8686], ["Dy", 0.1346, 0.3246, 0.1369], ["N", 0.355, 0.976, 0.4901], ["O", 0.7018, 0.0732, 0.7594], ["O", 0.8314, 0.8528, 0.8596], ["O", 0.356, 0.4877, 0.3121], ["O", 0.7068, 0.7007, 0.4162], ["Dy", 0.7261, 0.5245, 0.5152], ["O", 0.1299, 0.7084, 0.2613], ["O", 0.5916, 0.5071, 0.6503], ["N", 0.0177, 0.3009, 0.998], ["Dy", 0.6372, 0.1373, 0.2804], ["Dy", 0.1579, 0.0449, 0.6169], ["O", 0.8342, 0.6156, 0.6419], ["Dy", 0.9647, 0.6174, 0.2533], ["Dy", 0.6478, 0.1685, 0.914], ["Dy", 0.1626, 0.1018, 0.3355], ["O", 0.0388, 0.3375, 0.7344], ["Dy", 0.6611, 0.0645, 0.5614], ["Dy", 0.1396, 0.7453, 0.7024], ["O", 0.2001, 0.7595, 0.5236], ["Dy", 0.2152, 0.3721, 0.3891], ["O", 0.8326, 0.4926, 0.2254], ["N", 0.2321, 0.8949, 0.7339], ["Dy", 0.3814, 0.2756, 0.877], ["Dy", 0.8322, 0.7732, 0.5313], ["O", 0.5767, 0.561, 0.1445], ["N", 0.8883, 0.4079, 0.5092], ["N", 0.5338, 0.3089, 0.1986], ["N", 0.7823, 0.5553, 0.9165], ["Dy", 0.6485, 0.8996, 0.8159], ["Dy", 0.4094, 0.5161, 0.6278], ["O", 0.327, 0.6515, 0.749], ["Dy", 0.5424, 0.6531, 0.3222], ["N", 0.4652, 0.1043, 0.9559], ["Dy", 0.9202, 0.3562, 0.3261], ["O", 0.4729, 0.8819, 0.757], ["Dy", 0.2607, 0.6308, 0.3961], ["Dy", 0.2285, 0.5286, 0.8877], ["Dy", 0.3695, 0.8256, 0.6091], ["Dy", 0.3965, 0.9129, 0.3176], ["Dy", 0.8794, 0.9771, 0.7149], ["Dy", 0.4033, 0.4895, 0.127], ["N", 0.2975, 0.2237, 0.2951], ["O", 0.0591, 0.0045, 0.4614], ["N", 0.0188, 0.1911, 0.2542], ["Dy", 0.4129, 0.7369, 0.8941], ["Dy", 0.903, 0.261, 0.636], ["O", 0.2192, 0.9291, 0.263], ["N", 0.1817, 0.2086, 0.5126], ["Dy", 0.8559, 0.9207, 0.0323], ["N", 0.8424, 0.7566, 0.1408], ["N", 0.5601, 0.1874, 0.4488], ["O", 0.0044, 0.1027, 0.7146], ["O", 0.8165, 0.0206, 0.1917], ["Dy", 0.5245, 0.9374, 0.0651], ["Dy", 0.8902, 0.0604, 0.3747], ["O", 0.9775, 0.661, 0.4411], ["O", 0.3552, 0.8783, 0.002], ["O", 0.6166, 0.4862, 0.3807], ["Dy", 0.6694, 0.4491, 0.8111], ["O", 0.9016, 0.8742, 0.3844], ["O", 0.5837, 0.7735, 0.9544], ["Dy", 0.0025, 0.5296, 0.5767], ["Dy", 0.4988, 0.3619, 0.3815], ["O", 0.3178, 0.42, 0.7663], ["N", 0.0793, 0.4482, 0.2696], ["O", 0.5721, 0.8216, 0.2308], ["O", 0.7821, 0.2494, 0.2668]]}, "run_times": ["r²SCAN and HSE06 on the channel's crystal in our DFT code (8 atoms): 8 s on 16 vCPUs (Intel Xeon).", "melt, quench and vibrations of the glass with PET-MAD, 6 runs (99 atoms): 1,450 to 2,124 s each on 4 vCPUs (AMD EPYC).", "r²SCAN relaxation of the glass in our DFT code, 6 runs (99 atoms): 302 to 860 s each on 16 vCPUs (Intel Xeon).", "levels of the glass in our DFT code, once with HSE06 and twice with dielectric-dependent PBE0, 6 runs (99 atoms): 347 to 723 s each on 16 vCPUs (Intel Xeon).", "melt and quench of the insulator on the channel with PET-MAD, 10 runs (273 atoms): 664 to 1,235 s each on 16 vCPUs (AMD EPYC, Intel Xeon).", "r²SCAN relaxation of the stack in our DFT code, 10 runs (369 atoms): 326 to 943 s each on 16 vCPUs (Intel Xeon)."]}